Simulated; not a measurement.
{"formula": "BaPtIrO6", "space_group": "P312", "property": "electronic permittivity and Born charges", "method": {"name": "HSE06 perturbation theory, with the ions held, on the structure from r²SCAN, in its magnetic order", "program": "dft", "known_error": "In our tests of HSE06 on 15 magnetic insulators, beside four in which it gave no value or didn't finish, the electronic permittivity was typically 6% from the measured one, and no crystal's mean error was much over 10%, except in two compounds of Eu, whose values were 20 and 51% too high, but no tested crystal had a moment on a 4d or 5d metal."}, "notes": ["The indices and the reflectance, at normal incidence, hold well below the gap and above the vibrations, and the polarisability is by Clausius and Mossotti's relation. A single permittivity is a mean over directions, and the single index and the reflectance follow from the mean electronic permittivity. The principal indices are listed lowest first, and the birefringence is their spread.", "Tensors have x along a and y in the plane of a and b, and a Born tensor is that of the atom at its site's listed position, with a row for each direction of the field.", "The structure's stability wasn't tested in HSE06.", "The values leave out spin–orbit coupling.", "The remaining notes are on the crystal's structure and ground state.", "The magnetic orders were compared without spin–orbit coupling, which is strong on Ir, and can change which is lowest.", "r²SCAN can choose the wrong magnetic order, or give one to a crystal that really has none."], "caution": "Some of these results are doubtful; see the notes after them.", "structure": {"cell": {"a": 5.268, "c": 5.739}, "sites": [["Ba", "1a", 0, 0, 0], ["Pt", "1d", "1/3", "2/3", 0.5], ["Ir", "1f", "2/3", "1/3", 0.5], ["O", "6l", 0.377, 0.0083, 0.6852]], "relaxed_in": "r²SCAN", "starting_structure": "a calculated one from the Alexandria database"}, "values": {"electronic_permittivity": 6.76, "refractive_index": 2.6, "principal_refractive_indices": [1.943, 2.873, 2.873], "birefringence": 0.929, "reflectance_below_the_gap": 0.198, "electronic_polarisability_Å3_per_formula_unit": 21.7, "electronic_permittivity_tensor": [[8.25, 0, 0], [0, 8.25, 0], [0, 0, 3.78]], "born_charges_e": [{"site": "Ba", "mean": 3.07, "tensor": [[2.39, 0, 0], [0, 2.39, 0], [0, 0, 4.43]]}, {"site": "Pt", "mean": 3.7, "tensor": [[4.91, 0, 0], [0, 4.91, 0], [0, 0, 1.28]]}, {"site": "Ir", "mean": 5.75, "tensor": [[6.95, 0, 0], [0, 6.95, 0], [0, 0, 3.36]]}, {"site": "O", "mean": -2.09, "tensor": [[-1.06, 1.16, 0.34], [-0.58, -3.69, 1.31], [0.63, 0.33, -1.51]]}]}, "ground_state": {"method": "r²SCAN", "program": "dft", "energy_above_hull_meV_per_atom": 17, "magnetic_order": "antiferromagnetic"}, "notes_on_the_results": {"notes": ["Where the gap without exact exchange is narrow or closed, as it is here, HSE06's electronic permittivity can be far off.", "The remaining notes are on the crystal's structure and ground state.", "Without a U, the gap in r²SCAN of a compound with moments on an open d shell can be several times too narrow."]}, "run_times": {"this_property": ["HSE06 single point (18 atoms, 32 k-points, spin-polarised): 33 s on 16 vCPUs (AMD EPYC).", "HSE06 DFPT permittivity and Born charges with their ground state (18 atoms, 32 k-points, further k-points of its own for the field's response, spin-polarised): 2.5 min on 32 vCPUs (AMD EPYC).", "Together these used 89 vCPU-minutes."]}}